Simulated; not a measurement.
{"formula": "Mn2Sb", "space_group": "P4/nmm", "property": "relaxed structure and ground state", "method": {"name": "r²SCAN+rVV10", "program": "dft", "spin_orbit_shift_from": {"band gap": "r²SCAN+rVV10+SOC", "formation energy": "r²SCAN+rVV10+SOC"}, "in_general": "The crystal is relaxed with density functional theory in a plane-wave PAW code, using r²SCAN+rVV10, with spin. That is r²SCAN, a meta-GGA functional, with the nonlocal rVV10 term for dispersion forces. DFT starts from a learned potential's guess (PET-MAD or PET-OMat) where that lies near the starting structure, and from the starting structure too where the guess goes far. A few collinear magnetic orders are tried wherever a moment survives, and the relaxation keeps the starting symmetry unless such an order lowers it. All this is at 0 K, for perfectly ordered crystals, without zero-point energy, spin–orbit coupling or a Hubbard U.", "caveats": ["In our tests, without rVV10, r²SCAN made most magnetic metals' net moments too large, a few by over half. A weak moment can be several times too large, and even a large one may not be real."]}, "notes": ["In our tests, without rVV10, r²SCAN made most magnetic metals' net moments too large, a few by over half. A weak moment can be several times too large, and even a large one may not be real."], "structure": {"origin_choice": 2, "cell": {"a": 4.096, "c": 6.541}, "sites": [["Mn", "2a", 0.75, 0.25, 0], ["Mn", "2c", 0.25, 0.25, 0.2902], ["Sb", "2c", 0.25, 0.25, 0.7182]], "relaxed_in": "r²SCAN+rVV10", "starting_structure": "a measured one from the Crystallography Open Database", "before_relaxation": {"space_group": "P4/nmm", "origin_choice": 2, "cell": {"a": 4.078, "c": 6.557}, "sites": [["Mn", "2a", 0.75, 0.25, 0], ["Mn", "2c", 0.25, 0.25, 0.2897], ["Sb", "2c", 0.25, 0.25, 0.7207]]}}, "values": {"volume_Å3_per_atom": 18.29, "density_g_per_cm3": 7.01, "formation_energy_eV_per_atom": -0.177, "cohesive_energy_eV_per_atom": 3.42, "band_gap_eV": 0.0, "formation_energy_with_spin_orbit_eV_per_atom": -0.175, "band_gap_with_spin_orbit_eV": 0.0, "magnetic_order": "ferrimagnetic", "net_spin_moment_μB_per_formula_unit": 0.92, "largest_atomic_spin_moment_μB": 4.19}, "measured": ["Measured at an unlisted temperature: a = 4.078 Å and c = 6.557 Å (Zeitschrift für Kristallographie 171, 23, 1985; COD 9008320). The relaxed volume is 0.6% larger. In the measured cell, the relaxed fractional coordinates put every atom within 0.02 Å of its measured place."], "notes_on_the_results": {"notes": ["Relaxed Mn₂Sb: space group P4/nmm, 6 atoms in the primitive cell, 18.29 Å³ per atom, 7.01 g/cm³", "Neighbours: Mn1 has 4 Sb at 2.76 Å and 8 Mn (4 at 2.79 and 4 at 2.90 Å) [cuboctahedron]. Mn2 has 4 Mn at 2.79 Å and 5 Sb (1 at 2.80 and 4 at 2.90 Å). Sb has 9 Mn (4 at 2.76, 1 at 2.80 and 4 at 2.90 Å).", "Formation energy: −0.177 eV per atom, from antiferromagnetic δ-Mn (space group Im-3m, lower in r²SCAN+rVV10 than its usual form) and rhombohedral Sb (space group R-3m).", "Magnetism: undecided, since the lowest states are too close to rank with confidence. One has opposed spins and no net moment, and the results here are for another, which is ferrimagnetic, with a net moment of 0.92 μB per formula unit (μ₀M = 0.196 T). Spins are opposed in all of the Mn1–Mn2 pairs at 2.79 Å and in none of the Mn1–Mn1 pairs at 2.90 Å. The moments within atomic spheres, whose radii are about 0.4 of each atom's shortest bond and so grow with it, are Mn1 −3.44, Mn2 4.19 μB.", "This is the lowest state found from 14 collinear starts. On the structure relaxed from parallel spins, rougher runs with fewer k-points give the states these energies in meV per Mn, by the share of pairs that are opposed: this order (none of Mn1–Mn1 at 2.84 Å, all of Mn1–Mn2 at 2.87 Å and none of Mn2–Mn2 at 3.88 Å), −49; none of Mn1–Mn1 at 2.84 Å, all of Mn1–Mn2 at 2.87 Å and all of Mn2–Mn2 at 3.88 Å, −48; none of Mn1–Mn1 at 2.84 Å, half of Mn1–Mn2 at 2.87 Å and all of Mn2–Mn2 at 3.88 Å, −25; parallel, 0; all of Mn1–Mn1 at 2.84 Å, half of Mn1–Mn2 at 2.87 Å and all of Mn2–Mn2 at 3.88 Å, +38. With each relaxed and with the full k-points, this state lies 67 meV per Mn below parallel spins. The list leaves out further states, from −3.0 up.", "Band gap (r²SCAN+rVV10): none, so it is a metal. The density of states at the Fermi level, averaged over about 0.1 eV, is 0.56 per eV per atom. Its spin polarisation is 54%, in favour of the majority spin.", "In r²SCAN+rVV10 it is a metal with spin–orbit coupling and without it. The coupling hardly changes the density of states at the Fermi level.", "Spin moments in μB with the coupling (and without it, on the same k-mesh), started from the ground state's own along c: Mn 3.43 to 4.19 (3.43 to 4.19), net 0.93 (0.93) per formula unit. Orbital moments aren't counted.", "In r²SCAN+rVV10 the coupling raises the formation energy by 0.002 eV per atom, to −0.175."]}, "run_times": {"this_calculation": ["r²SCAN+rVV10 single point, 11 runs (spin-polarised): from 4 s (6 atoms, 96 k-points) to 14 s (6 atoms, 810 k-points) on 4 vCPUs (AMD EPYC), summing to 1.7 min.", "r²SCAN+rVV10 single point, 8 runs (12 atoms, spin-polarised): from 6 s (147 k-points, light settings) to 13 s (144 k-points, light settings) on 16 vCPUs, summing to 77 s.", "r²SCAN+rVV10 relaxation, 5 runs (spin-polarised): from 12 s (6 atoms, 384 k-points, 6 steps) to 28 s (12 atoms, 180 k-points, 3 steps) on 16 vCPUs, summing to 1.8 min.", "r²SCAN+rVV10 single point with band energies (6 atoms, 784 k-points, bands at 193 k-points, spin-polarised): 10 s on 16 vCPUs (Intel Xeon).", "r²SCAN+rVV10 single point with density of states (6 atoms, 245 k-points, 1,960-point k-mesh for the density of states, spin-polarised): 9 s on 16 vCPUs (AMD EPYC).", "r²SCAN+rVV10+SOC single point with density of states (6 atoms, 245 k-points, 1,960-point k-mesh for the density of states): 65 s on 16 vCPUs (Intel Xeon).", "Together these used 79 vCPU-minutes."]}}